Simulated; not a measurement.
{"formula": "AuAsTe", "space_group": "Ima2", "property": "electric field gradients and quadrupole couplings", "method": {"name": "r²SCAN+rVV10", "program": "dft", "known_error": "These runs use's own PAW data, which differ from the ground state's."}, "notes": ["The gradients are for atoms at rest. Vzz is the tensor's principal value of largest size. A coupling is the size of eQVzz/h, for the isotope's tabulated quadrupole moment Q (Stone, IAEA, INDC(NDS)-0833, 2021).", "Spin–orbit coupling is left out, which can move the gradients at and beside Au and Te. In our tests it moved some heavy elements' by next to nothing, and Bi's in Bi₂Se₃ by over half."], "caution": "Some of these results are doubtful; see the notes after them.", "values": {"sites": {"Au": {"Vzz_1e21_V_per_m2": 29.8, "asymmetry": 0.25, "Vzz_axis": "at 88° to its shortest bond (to As)", "isotope": "197Au", "quadrupole_coupling_size_MHz": 394, "highest_NQR_line_MHz": 199}, "As": {"Vzz_1e21_V_per_m2": 14.2, "asymmetry": 0.22, "isotope": "75As", "quadrupole_coupling_size_MHz": 106, "highest_NQR_line_MHz": 53.7}, "Te": {"Vzz_1e21_V_per_m2": 27.8, "asymmetry": 0.2}}}, "structure": {"cell": {"a": 3.938, "b": 12.582, "c": 6.196}, "sites": [["Au", "4b", 0.25, 0.2296, 0], ["As", "4b", 0.25, 0.6011, 0.4528], ["Te", "4b", 0.25, 0.6223, 0.0325]], "relaxed_in": "r²SCAN+rVV10", "starting_structure": "a calculated one from the Alexandria database"}, "ground_state": {"method": "r²SCAN+rVV10", "program": "dft", "energy_above_hull_meV_per_atom": 74, "magnetic_order": "none"}, "notes_on_the_results": {"notes": ["By Löwdin's projections in the DFT code, Au's d orbitals hold 9.59 electrons, and dxy + dx²−y² − (dxz + dyz)/2 − dz² is −0.22, with z along the axis of Vzz. These counts move charge from anions to cations, so they compare only between sites with like neighbours, and to about 0.03 electron. A positive imbalance makes Vzz more positive, but uneven p orbitals, which aren't counted, often outweigh it.", "The gradient at Au is less sure than the known error says. Those of linear gold(I) were 11 to 38% too small, and those of square-planar gold(III) up to 1.9 mm/s off, most of all where the measured one is near zero.", "At As and Te, a coarser mesh of k-points may change the gradient by up to a quarter, or by 0.04 × 10²¹ V/m² where it is small.", "The remaining notes are on the crystal's structure and ground state.", "The crystal's relaxation began in space group C2 with 6 atoms in the primitive cell, and ended within 0.03 Å of the higher symmetry of space group Ima2."]}, "run_times": {"this_property": ["r²SCAN+rVV10 single point with electric field gradients (6 atoms, 3,087 k-points): 65 s on 16 vCPUs (Intel Xeon).", "r²SCAN+rVV10 single point with electric field gradients on a coarser k-mesh as a check (6 atoms, 1,296 k-points): 69 s on 4 vCPUs (Intel Xeon).", "r²SCAN+rVV10 single point (6 atoms, 648 k-points): 30 s on 16 vCPUs (Intel Xeon).", "Together these used 30 vCPU-minutes."]}}